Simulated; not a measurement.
{"title": "On InF₃(01-12), one In atom takes 1 OH in exchange for the surface's halide", "sort": "ligand exchange", "process": "A model of a step in thermal atomic layer etching. Materials and reagents are varied systematically, so this pair needn't be a known or workable etch.", "surface": "InF₃(01-12). The reacting atom is one of the top In atoms, chosen for its low coordination. It starts with 6 F as neighbours, of which no F is terminal.", "notation": "Each energy is that of its equation's right side less the left, so it's negative where energy is released. What isn't in square brackets is a gas.", "series": [{"series": "On fluorides and fluorinated surfaces, a metal atom takes 1 OH in exchange for the surface's halide", "what_changes": "the surface", "here": "InF₃(01-12)"}, {"series": "On InF₃(01-12), one In atom takes 1 of an anionic ligand in exchange for the surface's halide", "what_changes": "the ligand", "here": "OH"}, {"series": "On InF₃(01-12), one In atom takes one OH after another", "what_changes": "their number", "here": 1}], "method": {"slab": "The slab was cut from the crystal, at r²SCAN+rVV10's lattice, as a stoichiometric and nonpolar one whose ending the learned potential PET-MAD chose. Both its sides were relaxed in r²SCAN+rVV10 before its lowest atoms were held. As it relaxed, the face rebuilt itself, so that its top octahedra share edges in pairs, and none has a terminal F. For this record DFT relaxed all but the 24 held atoms of the slab's 96 (In₂₄F₇₂), in a periodic cell of 11.46 by 11.74 Å at 61° (1.17 nm²) that is 30 Å high.", "dft": "Plane-wave PAW DFT in our DFT code, with a cutoff of 570 eV (around which the plane waves fade out), the Γ point alone, Gaussian smearing of 0.02 eV and a dipole correction. Each gas is one molecule in a box, at the same cutoff. Structures were converged on r²SCAN+rVV10's own forces, to 0.03 eV/Å unless a doubt says otherwise, by our optimiser, in which a learned potential only chooses the next point. Each energy is then a single point with a search for lower electronic states, magnetic ones included. The values in HSE06-D3(BJ), rev-vdW-DF2, RPBE and ωB97M-V are such single points on r²SCAN+rVV10's structures, and not those methods' own minima or saddles. RPBE has no dispersion term, so can put a state that dispersion binds, as it does a large adsorbed molecule, far too high.", "search": "Each changed surface was searched with the potential PET-MAD-S 1.6, learned from r²SCAN without spin, with D3(BJ) added, in 144 to 480 relaxations from random starts, short hot dynamics, ligands placed anew and hops of anions. Only forms in which every ligand is whole and bonded to the reacting atom, and no other metal atom has moved by over 1.6 Å, were counted. Those counts include a deeper search, from new starts and with more moves of anions, for the surface without its In atom and 3 F. The vacancy was also searched without the limit on moves, which found nothing over 0.1 eV below the given form. More starts were then made from these states' forms and their relatives' (with other ligands, or more or fewer, on this slab or a like one), and most were first relaxed and ranked with a second learned potential. Such a start led DFT to the given form of [the surface without its In atom and 3 F]. This record's counts and times leave out that ranking, and the starts that weren't kept. Molecules' shapes and spins were searched with the learned potential OrbMol-v2. DFT relaxed the lowest one or few of each, and its own lowest is given. A lower form may exist.", "crystal": "The bulk crystal is InF₃ in the space group R-3c, relaxed in r²SCAN+rVV10, with a 5×5×5 mesh of k-points."}, "known_errors": ["This sort missed our check against the temperatures at which chlorosilanes and TiCl₄ begin to etch fluoride powders, which tests only an order. Over 17 cases, the energy of an atom's whole removal from one flat face in r²SCAN+rVV10 put 28 of 38 like pairs (74%) in the measured order, where the mark was 75% and chance gives 50%. Those cases rest on seven slabs, and no other ligand or sort of surface was tested.", "A search with twice the effort and another seed led DFT to a form of one of the changed surfaces over 0.1 eV lower in 11 of 46 repeated cases (by up to 1.33 eV). Those repeats were made without any deeper search. On halides, slabs with 1.5 to 2.1 times the atoms changed 12 cases' energies by 0.076 eV on average (2.1% of their mean size), and by at most 0.22. VASP, on the same structures and where it found the same total moments, changed 26 cases' energies by 0.035 eV on average (1.3% of their mean size), and by at most 0.18. A finer k-mesh changed 24 cases' energies by 0.007 eV on average (0.2% of their mean size), and by at most 0.08.", "With two or more ligands on the atom, one search alone can miss a far lower form. ", "Molecules and crystals passed our check of the changes between like cases, against measured or tabulated enthalpies, which include the vibrations that these energies lack. r²SCAN+rVV10's mean errors, with their shares of the enthalpies' mean size, were 0.17 eV (5%) for 19 sublimations of halides, 0.10 eV (9%) for 13 gaseous dimers and adducts, 0.31 eV (33%) for 9 gas reactions that each exchange two to four F for Cl (half of it from InF₃ alone) and 0.33 eV (35%) for 4 reactions that form gaseous acetylacetonates. In the first two groups its values mostly lie above the enthalpies. On r²SCAN+rVV10's structures the four shares were 4, 8, 50 and 52% in HSE06-D3(BJ); 11, 10, 39 and 46% in rev-vdW-DF2; 43, 42, 41 and 53% in RPBE; 4, 5, 35 and 24% in ωB97M-V.", "Energies are electronic ones, extrapolated to no smearing, with no zero-point, thermal or entropy terms and no spin–orbit coupling. They hold for this slab and coverage, and the slab's size wasn't varied for this case.", "These are differences between minima. No barrier was calculated, nor any decomposition of the ligands, and each gas is the one written molecule, though some would condense or form larger ones."], "values": [{"quantity": "energy to take up the last ligand from its acid", "definition": "[the starting surface] + H₂O → [the surface with 1 OH on its In atom and 1 F fewer] + HF", "eV": {"r²SCAN+rVV10": 0.1, "HSE06-D3(BJ)": 0.06, "rev-vdW-DF2": 0.06, "RPBE": 0.3, "ωB97M-V": 0.06}, "agreement": "The 4 methods with dispersion agree on the sign, and span 0.04 eV. RPBE, without dispersion, has the same sign as r²SCAN+rVV10."}, {"quantity": "energy for the atom to leave with its ligands", "definition": "[the surface with 1 OH on its In atom and 1 F fewer] → [the surface without its In atom and 3 F] + InF₂(OH)", "eV": {"r²SCAN+rVV10": 5.0, "HSE06-D3(BJ)": 4.56, "rev-vdW-DF2": 3.98, "RPBE": 2.44, "ωB97M-V": 4.85}, "agreement": "The 4 methods with dispersion agree on the sign, and span 1.02 eV, or 20% of r²SCAN+rVV10's value. RPBE, without dispersion, has the same sign as r²SCAN+rVV10."}, {"quantity": "energy for the atom to leave as its plain halide", "definition": "[the starting surface] → [the surface without its In atom and 3 F] + InF₃", "eV": {"r²SCAN+rVV10": 4.86, "HSE06-D3(BJ)": 4.41, "rev-vdW-DF2": 3.85, "RPBE": 2.49, "ωB97M-V": 4.68}, "agreement": "The 4 methods with dispersion agree on the sign, and span 1.01 eV, or 21% of r²SCAN+rVV10's value. RPBE, without dispersion, has the same sign as r²SCAN+rVV10."}, {"quantity": "energy of the whole removal from this site", "definition": "[the starting surface] + H₂O → [the surface without its In atom and 3 F] + InF₂(OH) + HF", "eV": {"r²SCAN+rVV10": 5.1, "HSE06-D3(BJ)": 4.62, "rev-vdW-DF2": 4.05, "RPBE": 2.73, "ωB97M-V": 4.91}, "agreement": "The 4 methods with dispersion agree on the sign, and span 1.05 eV, or 21% of r²SCAN+rVV10's value. RPBE, without dispersion, has the same sign as r²SCAN+rVV10."}, {"quantity": "energy of the whole removal from the bulk crystal", "definition": "[one In atom's share of the bulk crystal] + H₂O → InF₂(OH) + HF", "eV": {"r²SCAN+rVV10": 3.91, "HSE06-D3(BJ)": 3.54, "rev-vdW-DF2": 3.14, "RPBE": 2.18, "ωB97M-V": 3.74}, "agreement": "The 4 methods with dispersion agree on the sign, and span 0.77 eV, or 20% of r²SCAN+rVV10's value. RPBE, without dispersion, has the same sign as r²SCAN+rVV10."}], "notes": ["With 1 OH, 1 OH lies under the surface, and no way there was calculated. So that state's energy isn't that of binding on top."], "states": {"about": "All of these are r²SCAN+rVV10's, unless a key names another method. An atom's number is its place in the cell, and a bonded neighbour is any atom within about 1.3 times the sum of the covalent radii. A slab's gap and edges are those of the whole thin slab at its k-points, surface states and underside included, so they aren't the material's own. Where a molecule has no bound empty level, its LUMO is a state of its box. The dipole is the whole cell's, and is positive where its positive end is on top. Numbers differ from state to state. Positions are those of the reacting atom, its ligands and their bonded neighbours, or of the atoms around a vacancy, with the vacuum along +z.", "each": [{"state": "the starting surface", "formula": "In₂₄F₇₂", "bonded_neighbours_Å": {"In22": "F41 2.08, F42 2.08, F74 2.09, F86 2.09, F88 2.10, F91 2.13"}, "bonds_that_tie_it_to_the_surface_Å": {"In22": [2.08, 2.08, 2.09, 2.09, 2.1, 2.13]}, "bader_charges_e": {"In22": 2.23}, "gap_eV": {"r²SCAN+rVV10": 4.75, "HSE06-D3(BJ)": 6.19}, "band_edges_from_the_vacuum_eV": {"r²SCAN+rVV10": {"highest_filled": -9.62, "lowest_empty": -4.87}, "HSE06-D3(BJ)": {"highest_filled": -10.73, "lowest_empty": -4.55}}, "dipole_e_Å": -0.01, "positions_Å": "In22 2.01 -0.08 14.93; F41 0.46 1.10 15.64; F42 1.37 0.62 13.08; F74 3.32 1.38 15.64; F86 3.42 -1.03 13.72; F88 0.45 -1.48 14.90; F91 3.22 -1.28 16.20"}, {"state": "the surface with 1 OH on its In atom and 1 F fewer", "formula": "In₂₄HOF₇₁", "other_starts_relaxed_by_dft_lie_higher_by_eV": [0.09, 0.09], "bonded_neighbours_Å": {"In22": "O96 2.08, F73 2.10, F85 2.11, F87 2.11, F41 2.11, F90 2.13"}, "bonds_that_tie_it_to_the_surface_Å": {"In22": [2.1, 2.11, 2.11, 2.11, 2.13]}, "ligands'_bonds_to_metal_atoms_Å": ["OH: O96–In8 2.10, O96–In22 2.08"], "rise_from_its_starting_place_Å": -0.05, "bader_charges_e": {"In22": 2.2, "O96": -1.25, "sum over the ligands": -0.62}, "gap_eV": {"r²SCAN+rVV10": 3.71, "HSE06-D3(BJ)": 5.01}, "band_edges_from_the_vacuum_eV": {"r²SCAN+rVV10": {"highest_filled": -8.57, "lowest_empty": -4.86}, "HSE06-D3(BJ)": {"highest_filled": -9.55, "lowest_empty": -4.54}}, "dipole_e_Å": 0.0, "positions_Å": "In8 1.22 -0.01 11.11; In22 1.99 -0.04 14.88; F41 0.42 1.10 15.71; F73 3.32 1.40 15.64; F85 3.39 -1.07 13.68; F87 0.44 -1.46 14.84; F90 3.18 -1.25 16.16; O96 1.42 0.78 13.05; H97 1.39 1.75 13.03"}, {"state": "H₂O", "formula": "H₂O", "bonded_neighbours_Å": {"H1": "O2 0.96"}, "bader_charges_e": {"H1": 0.57, "O2": -1.14}}, {"state": "HF", "formula": "HF", "bonded_neighbours_Å": {"H1": "F2 0.92"}, "bader_charges_e": {"H1": 0.72, "F2": -0.72}}, {"state": "the surface without its In atom and 3 F", "formula": "In₂₃F₆₉", "other_starts_relaxed_by_dft_lie_higher_by_eV": [0.22, 0.49, 0.71, 0.75], "bonded_neighbours_Å": {"F41": "In21 2.05, In8 2.10", "In21": "F40 1.93, F34 2.05, F41 2.05, F81 2.09, F69 2.09", "F40": "In21 1.93", "F84": "In9 2.07, In23 2.17", "F72": "In20 2.10, In17 2.14", "In23": "F59 2.07, F75 2.09, F68 2.10, F87 2.10, F74 2.15, F84 2.17", "F87": "In23 2.10, In9 2.14", "In9": "F84 2.07, F77 2.09, F82 2.10, F88 2.10, F43 2.10, F87 2.14"}, "gap_eV": {"r²SCAN+rVV10": 3.93, "HSE06-D3(BJ)": 5.39}, "dipole_e_Å": -0.36, "positions_Å": "In9 -5.19 -0.58 14.92; In21 -0.12 1.24 14.42; In23 -7.16 -3.26 14.96; F40 -0.06 1.31 16.34; F41 1.30 0.51 13.12; F72 3.00 3.24 15.85; F84 -6.94 -1.30 14.07; F87 -6.02 -2.05 16.24"}, {"state": "InF₂(OH)", "formula": "InHOF₂", "bonded_neighbours_Å": {"In1": "F3 1.93, F2 1.94, O4 1.96"}, "bader_charges_e": {"In1": 1.96, "F2": -0.7, "F3": -0.69, "O4": -1.13}, "homo_lumo_gap_eV": {"r²SCAN+rVV10": 4.75, "HSE06-D3(BJ)": 5.97}, "positions_Å": "In1 8.10 7.83 8.07; F2 8.98 8.11 6.37; F3 6.81 6.40 8.10; O4 8.52 8.91 9.65; H5 9.19 9.57 9.45"}, {"state": "InF₃", "formula": "InF₃", "bonded_neighbours_Å": {"In1": "F4 1.92, F3 1.92, F2 1.92"}, "bader_charges_e": {"In1": 2.05, "F4": -0.68}}]}, "run_times": ["r²SCAN+rVV10 relaxation in our DFT code, with the learned potential PET-MAD choosing the steps, 14 runs (92 to 97 atoms): 27 to 158 s each on 16 vCPUs (AMD EPYC, AMD EPYC 9755, Intel Xeon).", "r²SCAN+rVV10 single point in our DFT code, with a search for lower electronic states, 14 runs (92 to 97 atoms): 34 to 104 s each on 16 vCPUs (AMD EPYC, AMD EPYC 9755, Intel Xeon, Intel Xeon 6975P-C).", "search for low forms with the learned potential PET-MAD and D3(BJ), 5 runs (92 to 97 atoms): 786 to 2,732 s each on 16 vCPUs (AMD EPYC).", "search for low forms with the learned potential PET-MAD and D3(BJ) (96 atoms): 1,426 s on 32 vCPUs (AMD EPYC).", "rev-vdW-DF2 single point in our DFT code, with a search for lower electronic states, 4 runs (92 to 97 atoms): 29 to 76 s each on 16 vCPUs (AMD EPYC, AMD EPYC 9755, Intel Xeon).", "RPBE single point in our DFT code, with a search for lower electronic states, 4 runs (92 to 97 atoms): 19 to 54 s each on 16 vCPUs (AMD EPYC, AMD EPYC 9755, Intel Xeon 6975P-C).", "HSE06-D3(BJ) single point in our DFT code, with a search for lower electronic states, 2 runs (92 to 96 atoms): 15 s each on one H200.", "ωB97M-V single point in our DFT code, with a search for lower electronic states, 2 runs (92 to 96 atoms): 20 to 52 s each on one H200.", "HSE06-D3(BJ) single point in our DFT code, with a search for lower electronic states (97 atoms): 342 s on 16 vCPUs (AMD EPYC 9755).", "ωB97M-V single point in our DFT code, with a search for lower electronic states (97 atoms): 1,071 s on 16 vCPUs (AMD EPYC 9755).", "search for a molecule's low forms with the learned potential OrbMol-v2, 4 runs (2 to 5 atoms): 8 to 28 s each on 8 vCPUs (AMD EPYC).", "r²SCAN+rVV10 relaxation of a molecule in our DFT code, with the learned potential OrbMol-v2 choosing the steps, 4 runs (2 to 5 atoms): 12 to 34 s each on 16 vCPUs (AMD EPYC, Intel Xeon).", "r²SCAN+rVV10 single point of a molecule in our DFT code, with a search for lower electronic states, 4 runs (2 to 5 atoms): 32 to 81 s each on 8 vCPUs (AMD EPYC, AMD EPYC 9755).", "rev-vdW-DF2 single point of a molecule in our DFT code, with a search for lower electronic states, 4 runs (2 to 5 atoms): 18 to 89 s each on 8 vCPUs (AMD EPYC, Intel Xeon).", "RPBE single point of a molecule in our DFT code, with a search for lower electronic states, 4 runs (2 to 5 atoms): 9 to 20 s each on 8 vCPUs (AMD EPYC, AMD EPYC 9755).", "HSE06-D3(BJ) single point of a molecule in our DFT code, with a search for lower electronic states, 4 runs (2 to 5 atoms): 19 to 48 s each on 8 vCPUs (AMD EPYC, AMD EPYC 9755).", "ωB97M-V single point of a molecule in our DFT code, with a search for lower electronic states, 3 runs (2 to 4 atoms): 58 to 66 s each on 8 vCPUs (AMD EPYC).", "HSE06-D3(BJ) single point in our DFT code, with a search for lower electronic states (92 atoms): 12 s on one H100.", "ωB97M-V single point in our DFT code, with a search for lower electronic states (92 atoms): 25 s on one H100.", "a run of our DFT code that needed more memory (5 atoms): 152 s on 8 vCPUs (Intel Xeon).", "ωB97M-V single point of a molecule in our DFT code, with a search for lower electronic states (5 atoms): 144 s on 16 vCPUs (AMD EPYC 9755).", "r²SCAN+rVV10 single point of the bulk crystal in our DFT code, with a search for lower electronic states (8 atoms): 4 s on 16 vCPUs (AMD EPYC).", "rev-vdW-DF2 single point of the bulk crystal in our DFT code, with a search for lower electronic states (8 atoms): 5 s on 16 vCPUs (AMD EPYC).", "RPBE single point of the bulk crystal in our DFT code, with a search for lower electronic states (8 atoms): 4 s on 16 vCPUs (AMD EPYC).", "HSE06-D3(BJ) single point of the bulk crystal in our DFT code, with a search for lower electronic states (8 atoms): 83 s on 16 vCPUs (AMD EPYC).", "ωB97M-V single point of the bulk crystal in our DFT code, with a search for lower electronic states (8 atoms): 22 s on one H200."]}